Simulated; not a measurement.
{"formula": "Na4Br3Cl", "space_group": "Pm-3m", "property": "effective masses", "method": {"name": "r²SCAN+rVV10 without spin–orbit coupling or phonons, as the bare bands' conductivity masses, averaged over each edge's carriers at 300 K", "program": "The DFT code and BoltzTraP2 26.3.1", "known_error": "In our tests against HSE06 with spin–orbit coupling, r²SCAN's mean masses were 8% off for the electrons of 12 semiconductors and 13% off for the holes of nine, which were mostly too light."}, "notes": ["The distance to the next band is the least at one k-point, among the states within 0.1 eV of the edge.", "Spin–orbit coupling splits a degenerate valence top, and in our tests on nine cubic crystals made the holes' density-of-states mass 1.8 times lighter.", "The remaining notes are on the crystal's structure and ground state.", "The gap of a halide in r²SCAN+rVV10 is typically 25 to 35% too narrow, by our tests."], "values": {"electron_mass_mₑ": 0.35, "electron_density_of_states_mass_mₑ": 0.34, "effective_density_of_conduction_states_at_300_K_per_cm3": 5e+18, "conduction_bottom_at": "Γ", "distance_to_the_next_conduction_band_eV": 1.91, "hole_mass_mₑ": 2.5, "hole_density_of_states_mass_mₑ": 6.1, "effective_density_of_valence_states_at_300_K_per_cm3": 3.8e+20, "valence_top_at": "Γ", "distance_to_the_next_valence_band_eV": 0.0}, "structure": {"cell": {"a": 5.823}, "sites": [["Na", "1a", 0, 0, 0], ["Na", "3c", 0, 0.5, 0.5], ["Br", "3d", 0.5, 0, 0], ["Cl", "1b", 0.5, 0.5, 0.5]], "relaxed_in": "r²SCAN+rVV10", "starting_structure": "a calculated one from the Alexandria database"}, "ground_state": {"method": "r²SCAN+rVV10", "program": "dft", "energy_above_hull_meV_per_atom": 9, "magnetic_order": "none"}, "notes_on_the_results": {"notes": ["Three bands meet at the valence top, to within 5 meV."]}, "run_times": {"this_property": ["r²SCAN+rVV10 single point with band energies, 3 runs (8 atoms, 54 k-points): from 10 s (bands at 19 k-points) to 16 s (bands at 86 k-points) on 4 vCPUs (Intel Xeon), summing to 36 s.", "r²SCAN+rVV10 single point with band energies, 3 runs (8 atoms, 54 k-points): from 5 s to 10 s (both of those: bands at 320 k-points) on 16 vCPUs, summing to 23 s.", "BoltzTraP2, band interpolation and Boltzmann transport (8 atoms, 9 bands, 302 irreducible k-points): 9 s on 4 vCPUs (AMD EPYC).", "Together these used 9.1 vCPU-minutes."]}}